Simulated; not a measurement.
{"formula": "Rb2HgF4", "space_group": "I4/mmm", "property": "elastic stiffness", "method": {"name": "r²SCAN, from the stresses under strains of about 1% with the atoms relaxed, at 0 K", "program": "dft", "known_error": "In our tests of r²SCAN on semiconductors and insulators without moments, the bulk modulus was typically 6% from the measured one (167 crystals), and the shear modulus 4%, mostly too high (57)."}, "notes": ["The constants are the independent ones, in Voigt's notation, with x along a and y in the plane of a and b.", "The first three moduli are a polycrystal's, as Hill's means of Reuss's and Voigt's bounds, and they give the sound speeds and the Debye temperature. The hydrostatic bulk modulus is a single crystal's, in the limit of zero pressure. The minimum conductivity is Cahill's estimate of what vibrations alone would carry in the same solid fully disordered, at high temperature, and isn't the crystal's.", "An elastically stable crystal can still have unstable vibrations.", "The values leave out spin–orbit coupling.", "The remaining notes are on the crystal's structure and ground state.", "A real form can lie above another if it is made at high pressure or temperature. DFT can also misrank two forms, as r²SCAN puts rutile above anatase, and hcp Co above bcc.", "The gap of a halide in r²SCAN is typically 25 to 35% too narrow, by our tests.", "With spin–orbit coupling a gap in r²SCAN is usually too narrow, so it needn't be nearer the real one than the gap without."], "values": {"bulk_modulus_GPa": 38.2, "shear_modulus_GPa": 11.8, "young_modulus_GPa": 32.1, "poisson_ratio": 0.36, "elastically_stable": true, "elastic_constants_GPa": {"C11": 63.9, "C12": 15.9, "C13": 29.3, "C33": 70.9, "C44": 9.3, "C66": 6.1}, "density_g_per_cm3": 5.15, "hydrostatic_bulk_modulus_GPa": 37.7, "bulk_modulus_bounds_GPa": [37.7, 38.6], "shear_modulus_bounds_GPa": [10.4, 13.2], "universal_anisotropy_index": 1.4, "bulk_over_shear_modulus": 3.23, "young_moduli_along_x_y_z_GPa": [51.5, 51.5, 49.4], "linear_compressibilities_along_x_y_z_per_TPa": [10.6, 10.6, 5.38], "longitudinal_sound_speed_km_per_s": 3.24, "transverse_sound_speed_km_per_s": 1.51, "mean_sound_speed_km_per_s": 1.71, "debye_temperature_K": 185, "minimum_lattice_thermal_conductivity_W_per_m_K": 0.46}, "structure": {"cell": {"a": 4.582, "c": 13.748}, "sites": [["Rb", "4e", 0, 0, 0.3594], ["Hg", "2a", 0, 0, 0], ["F", "4c", 0, 0.5, 0], ["F", "4e", 0, 0, 0.1631]], "relaxed_in": "r²SCAN", "starting_structure": "a calculated one from the Materials Project"}, "ground_state": {"method": "r²SCAN", "program": "dft", "energy_above_hull_meV_per_atom": 6, "magnetic_order": "none"}, "notes_on_the_results": {"notes": ["The remaining notes are on the crystal's structure and ground state.", "The crystal lies 6 meV per atom above another structure of this formula, one from our own calculations in space group Cmce."]}, "run_times": {"this_property": ["r²SCAN relaxation in a fixed cell for the elastic constants, 2 runs (7 atoms, 147 k-points, 6 steps): 10 to 14 s each on 16 vCPUs (AMD EPYC).", "r²SCAN relaxation in a fixed cell for the elastic constants, 3 runs (7 atoms, 147 k-points): from 8 s (1 step) to 14 s (3 steps) on 4 vCPUs (AMD EPYC), summing to 35 s.", "Together these used 8.7 vCPU-minutes."]}}